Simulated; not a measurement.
{"formula": "CsLaP4O12", "space_group": "P2_1", "property": "effective masses", "method": {"name": "r²SCAN without spin–orbit coupling or phonons, as the bare bands' conductivity masses, averaged over each edge's carriers at 300 K", "program": "The DFT code and BoltzTraP2 26.3.1"}, "notes": ["A carrier's mass is the harmonic mean over directions.", "The distance to the next band is the least at one k-point, among the states within 0.1 eV of the edge.", "Values are capped at 50 mₑ. A heavier mass is only rough, and the interpolation's noise can make it far too light.", "Coordinates of k are in the reciprocal axes of the conventional cell.", "The remaining notes are on the crystal's structure and ground state.", "The gap in r²SCAN is typically 20 to 30% too narrow, by our tests."], "caution": "Some of these results are doubtful; see the notes after them.", "values": {"electron_mass_mₑ": "over 50", "electron_masses_by_direction_mₑ": {"at 3° from a": "over 50", "along b": "over 50", "at 3° from the normal to the ab plane": "over 50"}, "electron_density_of_states_mass_mₑ": "over 50", "conduction_bottom_at": "zone-boundary point k = (0, 0, 0.5)", "distance_to_the_next_conduction_band_eV": 0.0, "hole_mass_mₑ": 23, "hole_masses_by_direction_mₑ": {"along b": 11, "at 4° from a": 28, "at 4° from the normal to the ab plane": "over 50"}, "hole_density_of_states_mass_mₑ": 23, "effective_density_of_valence_states_at_300_K_per_cm3": 2.8e+21, "valence_top_at": "near k = (0.16, 0.22, 0.4)", "distance_to_the_next_valence_band_eV": 0.0}, "structure": {"cell": {"a": 7.262, "b": 9.34, "c": 8.883, "beta": 99.41}, "sites": [["Cs", "2a", 0.173, 0.0025, 0.1777], ["La", "2a", 0.2968, 0.837, 0.6973], ["P", "2a", 0.1479, 0.4621, 0.5441], ["P", "2a", 0.1956, 0.41, 0.2278], ["P", "2a", 0.4158, 0.6111, 0.072], ["P", "2a", 0.4392, 0.2299, 0.6267], ["O", "2a", 0.0038, 0.8674, 0.8161], ["O", "2a", 0.0355, 0.8883, 0.4897], ["O", "2a", 0.1591, 0.5979, 0.6316], ["O", "2a", 0.2281, 0.4917, 0.3893], ["O", "2a", 0.2291, 0.5382, 0.1157], ["O", "2a", 0.2926, 0.3546, 0.6406], ["O", "2a", 0.3445, 0.2999, 0.2312], ["O", "2a", 0.3458, 0.0893, 0.5931], ["O", "2a", 0.3557, 0.6826, 0.924], ["O", "2a", 0.424, 0.783, 0.4676], ["O", "2a", 0.427, 0.0068, 0.9102], ["O", "2a", 0.4559, 0.7346, 0.1984]], "relaxed_in": "r²SCAN", "starting_structure": "a measured one from the Crystallography Open Database"}, "ground_state": {"method": "r²SCAN", "program": "dft", "energy_above_hull_meV_per_atom": 0, "magnetic_order": "none"}, "notes_on_the_results": {"notes": ["The conduction band comes within 0.02 eV of its bottom at a point near k = (0.16, 0.22, 0.4) too.", "Electrons, whose edge lies at the zone-boundary point k = (0, 0, 0.5): 400 mₑ at 3° from a, 490 along b and 1300 at 3° from the normal to the ab plane, with a harmonic mean of 560. Their band comes within 0.02 eV of that edge at a point near k = (0.16, 0.22, 0.4), where the gap counts as direct. Their density-of-states mass, with all bands and valleys, is 54 mₑ. At the edge's own wavevector, the next band lies 0.01 eV higher. Among the states within 0.1 eV of the edge, that vertical distance falls to zero.", "Holes, whose edge lies at a point near k = (0.16, 0.22, 0.4): 11.2 mₑ along b, 28.2 at 4° from a and 310 at 4° from the normal to the ab plane, with a harmonic mean of 23.4. Their density-of-states mass, with all bands and valleys, is 23.1 mₑ. At the edge's own wavevector, the next band lies 0.08 eV lower. Among the states within 0.1 eV of the edge, that vertical distance falls to zero.", "HSE06 puts the conduction bottom at Γ, so the electrons' masses may differ from these.", "HSE06 puts the valence top at Γ, so the holes' masses may differ from these."], "on_the_method": {"known_error": "We have no test on bands as narrow as its electrons' and holes', whose masses depend strongly on the functional, and whose real carriers often hop as small polarons."}}, "run_times": {"this_property": ["r²SCAN single point with band energies, 5 runs (36 atoms, 16 k-points): from 35 s (bands at 32 k-points) to 2.5 min (bands at 320 k-points) on 16 vCPUs (AMD EPYC), summing to 8.6 min.", "r²SCAN single point with band energies (36 atoms, 16 k-points, bands at 2 k-points): 31 s on 4 vCPUs (AMD EPYC).", "BoltzTraP2, band interpolation and Boltzmann transport (36 atoms, 23 bands, 465 irreducible k-points): 8 s on 4 vCPUs (AMD EPYC).", "Together these used 2.3 vCPU-hours."]}}